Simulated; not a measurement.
{"formula": "Ta2Nb2Pd", "space_group": "Fmmm", "property": "optical response and colour of a metal", "method": {"name": "r²SCAN", "program": "dft", "known_error": "In our tests on 21 metals, its reflectance near 633 nm missed the measured one by 4 percentage points in the median, but by 19 to 28 in copper, TiN and AuAl₂, and in an earlier test by 38 in VN."}, "notes": ["The spectrum is that of independent particles, without local fields or spin–orbit coupling. The free electrons' damping isn't calculated, but taken as 0.1 eV. The transitions between bands are smeared by 0.1 eV, and their lifetimes, which would smooth peaks and dips, are left out.", "A reflectance is a flat surface's at normal incidence, and the colour is that of its mirror reflection in daylight. They and ε are means over polarisations. The film is free-standing and has that mean ε, and the sunlight is AM1.5G. The sphere is far smaller than the wavelength, and a value for a range is a mean over photon energy.", "The lowest plasmon is taken as the first energy at which ε₁ rises through zero with an ε₂ under 2, or under 5 if that zero is sharp. The strongest peak of energy loss can lie far higher. Over 8 eV ε₁ often grazes zero, so the plasmon can be many eV wide, and another zero could have counted. Its energy hasn't been tested against measurement."], "structure": {"cell": {"a": 3.394, "b": 4.536, "c": 22.534}, "sites": [["Ta", "8i", 0, 0, 0.1983], ["Nb", "8i", 0, 0, 0.4037], ["Pd", "4a", 0, 0, 0]], "relaxed_in": "r²SCAN", "starting_structure": "a calculated one, made by putting other elements into a structure from the Materials Project or the Crystallography Open Database and relaxing it with the learned potential PET-OMat"}, "values": {"unscreened_plasma_energy_of_free_electrons_eV": 5.57, "least_unscreened_plasma_energy_over_polarisations_eV": 4.41, "polarisation_of_plasmon_and_onset": "along a", "lowest_plasmon_eV": 14.06, "interband_onset_eV": null, "reflectance_percent": {"450 nm": 53, "550 nm": 59, "633 nm": 63, "650 nm": 63}, "permittivity_at_633_nm": {"ε1": -7.8, "ε2": 23}, "interband_ε2": {"0.5 eV": 109, "0.75 eV": 77, "1 eV": 50, "1.25 eV": 35, "1.5 eV": 28, "2 eV": 22, "3 eV": 15, "5 eV": 14}, "plasmonic_quality_−ε1/ε2_at_633_nm": 0.35, "colour_CIELAB": {"L*": 81, "a*": 1, "b*": 6, "C*": 6}, "sunlight_absorbed_by_an_opaque_piece_percent": 33, "daylight_through_a_10_nm_film_percent": 22, "width_of_hyperbolic_range_eV": 0.0, "absorption_of_a_small_sphere_in_water_um2_per_um3": {"400 to 700 nm": 14, "700 to 1350 nm": 3.7}, "mean_interband_ε2_from_800_to_2500_nm": 55}, "ground_state": {"method": "r²SCAN", "program": "dft", "energy_above_hull_meV_per_atom": 41, "magnetic_order": "none"}, "notes_on_the_results": {"notes": ["The free electrons' plasma energy is 5.57 eV (6.7 along a, 5.3 along b and 4.4 along c). The plasmon is given for light polarised along a, where the crystal conducts best. That polarisation's ε₁ first rises through zero at 3.61 eV, but with an ε₂ of 14 that is too damped to count as a plasmon. The lowest zero that is sharp, or has little loss, is the plasmon at 14.06 eV.", "For light polarised along a, the ε₂ of the transitions between bands is already over 1 at 0.3 eV, the lowest energy that is looked at, so no onset is given. A clear window, in which it stays under 1 just above the plasmon, is looked for only where the plasmon lies under 5 eV.", "At 633 nm, depending on the polarisation, it reflects 63% along a, 61% along b and 64% along c, a contrast of 3 points.", "The absorption of a small sphere of it in water has no strong, clear peak between 0.5 and 5 eV, but rises to 38 μm² per μm³ by 5 eV. The sphere's plasmon needs ε₁ near −3.5 and a small ε₂.", "From 3.18 eV to 4.20 eV, ε₁ is negative for one polarisation and positive for another, and that is the widest of several such stretches. But to count as hyperbolic it has to be larger in size than ε₂ in both, and no such range is 0.05 eV wide. Within that stretch it comes nearest at 3.84 eV, where ε is 1.5 + 15i along a, −1.6 + 15i along b and 0.81 + 14i along c."]}, "run_times": {"this_property": ["r²SCAN single point with independent-particle optics (5 atoms, 675 k-points, 89 bands, k·p interpolation between the k-points): 89 s on 4 vCPUs (AMD EPYC)."]}}